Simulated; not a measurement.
{"formula": "BaSb2B4O12", "space_group": "C2/c", "property": "pair of antisites", "of": {"defect": "B and Sb on each other's sites", "ends_as": "another defect, in which an exchanged atom lies far from the site that it was given", "charge": 0}, "method": {"name": "r²SCAN supercell, relaxed in a fixed cell", "program": "dft", "known_error": "It wasn't checked against measurement; in our tests larger cells changed it by up to 0.52 eV, and may change it by more where the two atoms aren't neighbours or leave their sites."}, "notes": ["Two nearby atoms of unlike elements, from among B, Ba and Sb, were exchanged in a supercell of 114 atoms that repeats every 11.9 Å, and all atoms were relaxed in the fixed cell.", "Only the neutral defect was calculated, though in a crystal with a gap a charged one may cost less.", "An element's sites are numbered in the order in which the structure lists them.", "The values leave out spin–orbit coupling.", "The remaining notes are on the crystal's structure and ground state.", "The gap in r²SCAN is typically 20 to 30% too narrow, by our tests."], "caution": "Some of these results are doubtful; see the notes after them.", "structure": {"cell": {"a": 6.982, "b": 11.857, "c": 11.108, "beta": 102.64}, "sites": [["Ba", "4e", 0, 0.5339, 0.25], ["Sb", "4c", 0.25, 0.25, 0], ["Sb", "4e", 0, 0.1924, 0.25], ["B", "8f", 0.1175, 0.0273, 0.8915], ["B", "8f", 0.1482, 0.1719, 0.6203], ["O", "8f", 0.0279, 0.2617, 0.5872], ["O", "8f", 0.0768, 0.0621, 0.6232], ["O", "8f", 0.1531, 0.3186, 0.3423], ["O", "8f", 0.1627, 0.0768, 0.3543], ["O", "8f", 0.1939, 0.1824, 0.1486], ["O", "8f", 0.2255, 0.4049, 0.0624]], "relaxed_in": "r²SCAN", "starting_structure": "a measured one from the Crystallography Open Database"}, "values": {"energy_to_exchange_two_nearby_atoms_eV": 3.75}, "ground_state": {"method": "r²SCAN", "program": "dft", "energy_above_hull_meV_per_atom": 0, "magnetic_order": "none"}, "notes_on_the_results": {"notes": ["The cheapest pair is B1–Sb1 (2.97 Å), whose exchange takes 3.75 eV.", "The exchanged Sb ends 0.9 Å and the exchanged B ends 1.3 Å from the site that it was given, so the energy is that of what the swap turns into, and not of a plain pair of antisites. The distances that shorten by 0.4 Å or more, to under 3.6 Å, are 3 B–O from 1.97 to 1.37 Å, 1 B–O from 2.85 to 1.42 Å, 1 O–Sb from 2.85 to 1.98 Å, 1 Ba–O from 3.56 to 2.76 Å, 1 Ba–Sb from 4.28 to 3.49 Å, 1 O–Sb from 3.34 to 2.02 Å and 39 more, which may include new bonds. In all, 2 B, 1 Sb and 4 O move by 0.7 to 1.3 Å.", "The crystal's gap in r²SCAN is 4.34 eV, and the swap leaves 2.0 electrons in it, about 0.8 eV above the valence band. Further filled levels lie up to about 0.2 eV above the valence band.", "A learned potential (PET-OMat) gave DFT its first guesses, and found no other low minimum by pushing the atoms around this pair, leaving aside any in which it goes back. Also relaxed: B1–Sb2 (3.06 Å), 0.67 eV higher; B2–Sb1 (2.96 Å), 0.68 eV higher. Further pairs were relaxed only with that potential, which puts B2–Sb2 (3.02 Å), B2–Ba (3.54 Å), Ba–Sb2 (3.96 Å) and 2 more higher, though it can misrank them, but can't rule out B1–Ba (3.46 Å) and B2–Ba (4.00 Å)."]}, "run_times": {"this_property": ["The learned potential PET-OMat, relaxations of a supercell with an antisite pair (114 atoms, 10 defect positions): 4.9 min on 16 vCPUs (AMD EPYC).", "r²SCAN relaxation in a fixed cell, 4 runs (114 atoms, 4 k-points): from 31 s (6 steps) to 42 s (10 steps) on 16 vCPUs (AMD EPYC), summing to 2.4 min.", "r²SCAN single point, 8 runs: from 14 s (38 atoms, 48 k-points) to 55 s (114 atoms, 16 k-points) on 16 vCPUs (AMD EPYC), summing to 4.6 min.", "r²SCAN single point (38 atoms, 12 k-points): 16 s on 4 vCPUs (Intel Xeon).", "Together these used 3.2 vCPU-hours.", "Its runs, timed or not, include those on the perfect crystal."]}}